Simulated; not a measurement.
{"formula": "Mg2In5Ga", "space_group": "Cmcm", "property": "plasma frequency and Fermi velocity", "method": {"name": "r²SCAN", "program": "The DFT code and BoltzTraP2 26.3.1", "known_error": "In our tests on 28 metals, its plasma frequencies missed the measured ones by 13% in the median and were mostly too high, most of all in the magnets Fe and FeSn, at 1.7 and 2.6 times the measured."}, "notes": ["BoltzTraP2 interpolated the bands from 4940 irreducible k-points. The sums over the Fermi surface are at 300 K, without spin–orbit coupling. The plasma frequency is Drude's, unscreened. All electrons are taken to have one mean free path λ, which isn't calculated. Correlations that make electrons heavier are left out."], "structure": {"cell": {"a": 4.357, "b": 10.494, "c": 16.617}, "sites": [["Mg", "8f", 0, 0.2545, 0.1533], ["In", "4c", 0, 0.5573, 0.25], ["In", "8f", 0, 0.0311, 0.6019], ["In", "8f", 0, 0.3504, 0.5293], ["Ga", "4c", 0, 0.84, 0.25]], "relaxed_in": "r²SCAN", "starting_structure": "a calculated one from the Alexandria database"}, "values": {"plasma_frequency_eV": 6.64, "rms_fermi_velocity_1e5_m_per_s": 9.89, "resistivity_times_mean_free_path_1e-16_ohm_m2": 11.7, "lowest_plasma_frequency_eV": 6.24, "highest_plasma_frequency_eV": 6.93, "resistivity_times_mean_free_path_along_best_axis_1e-16_ohm_m2": 10.9, "resistivity_times_mean_free_path_along_worst_axis_1e-16_ohm_m2": 12.8}, "ground_state": {"method": "r²SCAN", "program": "dft", "energy_above_hull_meV_per_atom": 54, "magnetic_order": "none"}, "notes_on_the_results": {"notes": ["The plasma frequency is 6.93 eV along b, 6.72 along a and 6.24 along c, with a root mean square of 6.64. On their own k-mesh, these sums have 0.41 states per eV and atom at the Fermi level.", "The resistivity times λ is 10.9 × 10⁻¹⁶ Ω m² along b, 11.4 along a and 12.8 along c, with a harmonic mean of 11.7."]}, "run_times": {"this_property": ["r²SCAN single point with band energies, 15 runs (16 atoms, 120 k-points): from 10 s (bands at 54 k-points) to 78 s (bands at 1,235 k-points) on 16 vCPUs, summing to 10 min.", "BoltzTraP2, band interpolation and Boltzmann transport, 5 runs (16 atoms, 12 bands): from 9 s (54 irreducible k-points) to 41 s (1,730 irreducible k-points) on 4 vCPUs (AMD EPYC), summing to 1.8 min.", "BoltzTraP2, band interpolation and Boltzmann transport (16 atoms, 12 bands, 4,940 irreducible k-points): 1.8 min on 32 vCPUs (AMD EPYC).", "Together these used 3.8 vCPU-hours."]}}